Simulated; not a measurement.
{"formula": "Zr4NbN4", "space_group": "I4/m", "property": "Bader charges", "method": {"name": "r²SCAN, with Bader's analysis of the density", "program": "our DFT code", "known_error": "In our tests on over 100 crystals, our DFT code's and VASP's mean charges of an element differed by 0.01 e in the median, and by about 0.3 e at most, in perchlorates, where our DFT code's match a calculation with all the electrons."}, "notes": ["A Bader charge is not an oxidation state: in a salt it's usually smaller, and in an alloy it also counts how the atoms share the space.", "Our own script averages the atoms' charges, and gives any maximum of the density on a bond between two like atoms of a non-metal or metalloid to those atoms.", "Electrons between the atoms, as in an electride, count as an atom's unless the density has a maximum there."], "structure": {"cell": {"a": 7.113, "c": 4.628}, "sites": [["Zr", "8h", 0.1971, 0.3977, 0], ["Nb", "2a", 0, 0, 0], ["N", "8h", 0.0987, 0.7011, 0]], "relaxed_in": "r²SCAN", "starting_structure": "a calculated one from the Alexandria database"}, "values": {"mean_charges_e": {"Zr": 1.78, "Nb": 0.62, "N": -1.94}, "mean_basin_volumes_Å3": {"Zr": 12.6, "Nb": 18.4, "N": 12.1}}, "ground_state": {"method": "r²SCAN", "program": "our DFT code", "energy_above_hull_meV_per_atom": 56, "magnetic_order": "none"}, "run_times": {"this_property": ["Our DFT code, r²SCAN single point with Bader charges (9 atoms, 768 k-points): 32 s on 4 vCPUs (Intel Xeon)."]}}